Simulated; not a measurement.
{"material": "amorphous SiO₂/largely crystalline HfO₂ with an oxide layer of 75% Ac and 25% Gd", "family": "dipole layers between amorphous silica and largely crystalline hafnia", "design": {"dopant": "Gd", "codopant": "Ac", "share": 75}, "added_cations_1e14_per_cm2": {"Ac": 5.44, "Gd": 1.81}, "method": "Learned potentials made this structure. NEP89 quenched the two films, and PET-MAD relaxed them, and then, with every mass set to 25 u, melted the middle of the stack at 5000 K, held it at 3200 K for 4.5 ps, cooled it to 1400 K in 9 ps and then to 100 K, and relaxed it. r²SCAN in VASP at 420 eV (PAW, Γ point, dipole correction) then relaxed it for up to 12 steps, towards 0.12 eV/Å. Atoms tagged 0 stayed where the potentials put them, and those tagged 2 moved as one body. A threshold shift is the vacuum step of a blank, which is the same stack with a layer of HfO₂, less this stack's. The learned potential is poor for open 4f shells, so it melted Y in place of Gd, and only the DFT relaxation tells the two apart. There Gd is trivalent, with its 4f electrons held in the core, so their levels are left out of the gap. Our DFT code has no PAW file of Eu, Gd or Yb with 4f in the core, so VASP calculated these cells. The undoped ones are our DFT code's.", "check_against_measurements": "This method missed its check: for six elements, differences between mean shifts were 0.32 V off, where 0.25 was allowed and predicting no change gives 0.44. That supports a large change's direction, and not its size. The other quantities are unchecked. No measured shift was compared for Ac. Measured with Gd alone, in other stacks: about −0.35 V from a cap of unknown dose, though +0.11 V without the gate's silicon overlayer (Caraveo-Frescas et al., Applied Physics Letters, 2012).", "limits": "There is no silicon channel, gate metal or fixed charge, and the layer was put at the interface by hand. The potentials have no explicit long-range electrostatics. PET-MAD's energies favour large dipoles more than r²SCAN's do, so it probably exaggerates differences between layers. The slab's free faces can set its gap. The melt's height is fixed by an assumed volume for each oxide, which the added thickness mostly repeats.", "note": "This is one small glass. Its step scatters from glass to glass by 0.6 to 1.2 V, depending on the layer, so only the mean of many is a prediction. A state's shares are of its weight inside VASP's PAW spheres, and another division would give other shares.", "zero_of_the_shifts": "The blank only adds HfO₂ to HfO₂, which should shift nothing, yet its vacuum step lies 0.26 ± 0.05 V from that of the stack with no layer, for an unknown cause. So the zero of these shifts is unsure by about that much, and those from the blank were mostly more negative than the measured ones.", "threshold_shift_of_all_cells_V": {"mean": -0.62, "standard_error": 0.065, "cells": 128, "mean_from_the_stack_with_no_layer": -0.355}, "r2SCAN": {"vacuum_step_hafnia_less_silica_eV": -2.52, "slab_gap_eV": 3.624, "highest_filled_state_shares": {"O": 0.96, "Si": 0.0, "Hf": 0.0, "Ac": 0.02, "Gd": 0.02}, "lowest_empty_state_shares": {"O": 0.14, "Si": 0.0, "Hf": 0.86, "Ac": 0.0, "Gd": 0.0}, "threshold_shift_V": 1.151, "largest_force_left_eV_per_angstrom": 0.081, "dopants": {"Ac": {"effective_coordination_number": 5.51, "oxygen_bond_angstrom": 2.533, "share_of_its_oxygens_on_Si": 0.48, "share_of_its_oxygens_on_Hf": 0.59}, "Gd": {"effective_coordination_number": 5.33, "oxygen_bond_angstrom": 2.277, "share_of_its_oxygens_on_Si": 0.54, "share_of_its_oxygens_on_Hf": 0.46}}, "Si_O_Si_bridges": 40, "oxygens_on_one_Si": 16, "O_O_bonds": 0}, "structure_from_the_learned_potentials": {"cell_angstrom": [10.5, 10.5, 30.0], "elements": "O O Si O O O O Si Si O O Si O O O Si O O Si Si Si O O Si O O O Si O O Si Si O O O O O Si Si O O O Si Si O O Si O O Si O O O O O O O O O Si O Si Si O O O O Si Si O O Si Hf O O O Hf Hf O O O Hf O Hf O Hf Hf O O Hf Hf O O O O Hf O O O O Hf Hf O Hf Hf O O O O O O O O O Hf Hf Hf Hf O O O O O Hf O O Hf O O O O Hf O O O Hf Hf O O O Hf O O O O Ac O O O O Ac O Ac O Ac O Ac Gd O O O Gd Ac O", "tags": "10001011101011000110110111110011001110110101000100010101111001010000100011221212111121222222212221121212211211221112122212211111111212221122122111111111111111111111", "positions_angstrom": [[10.061, 4.604, 12.398], [0.514, 7.755, 8.11], [7.578, 5.099, 6.148], [5.448, 2.96, 7.503], [7.439, 5.648, 17.085], [6.96, 9.418, 5.931], [3.982, 0.342, 15.854], [9.621, 5.893, 11.564], [3.422, 0.096, 9.577], [1.35, 4.02, 5.564], [5.372, 9.159, 14.287], [0.034, 3.964, 6.548], [10.442, 0.218, 11.119], [6.561, 7.822, 12.31], [3.249, 5.728, 5.794], [6.077, 6.374, 8.402], [7.47, 6.648, 5.575], [10.027, 6.153, 10.012], [9.106, 0.741, 10.294], [3.808, 7.034, 6.558], [4.281, 4.996, 12.872], [6.033, 1.752, 10.629], [5.039, 7.69, 5.73], [8.207, 0.7, 14.383], [9.883, 7.245, 12.434], [7.746, 10.348, 10.523], [4.299, 3.524, 13.506], [6.591, 6.435, 11.491], [6.71, 7.757, 7.835], [0.316, 5.029, 7.74], [6.285, 0.365, 9.864], [1.364, 10.409, 11.903], [4.504, 6.445, 7.932], [2.979, 3.756, 7.635], [8.006, 5.681, 11.508], [1.464, 8.862, 12.313], [0.184, 8.576, 14.614], [4.164, 3.02, 8.46], [0.654, 7.817, 13.25], [9.092, 0.579, 15.751], [4.05, 3.232, 5.312], [2.032, 5.893, 9.437], [5.555, 2.891, 5.896], [4.617, 9.352, 15.741], [9.461, 0.794, 8.742], [3.743, 1.508, 8.868], [9.966, 0.881, 7.213], [4.895, 9.959, 9.954], [0.534, 10.145, 6.9], [2.902, 4.169, 6.044], [2.411, 9.718, 8.64], [6.09, 6.512, 9.99], [6.595, 4.036, 5.384], [5.754, 5.218, 12.179], [0.008, 2.388, 6.936], [7.273, 7.383, 14.812], [5.604, 8.735, 16.862], [3.196, 5.347, 11.75], [3.187, 8.498, 15.654], [0.559, 6.25, 8.751], [9.084, 4.483, 5.983], [6.783, 8.545, 13.76], [1.488, 8.949, 7.554], [4.157, 4.026, 9.757], [8.576, 0.774, 6.403], [6.12, 1.372, 5.721], [6.996, 5.216, 7.684], [7.029, 0.372, 6.657], [2.713, 4.672, 10.323], [2.605, 8.134, 6.668], [6.599, 0.377, 8.282], [6.583, 7.89, 6.211], [1.677, 2.126, 19.003], [2.542, 0.256, 19.045], [6.483, 5.525, 24.68], [1.564, 0.277, 22.874], [4.237, 3.591, 20.6], [2.675, 9.024, 23.156], [8.017, 0.375, 18.963], [9.341, 3.775, 22.676], [6.668, 4.269, 14.945], [2.765, 6.643, 15.264], [8.11, 8.992, 21.022], [9.597, 3.564, 20.508], [4.041, 2.027, 24.645], [1.62, 8.902, 19.193], [0.088, 0.273, 24.262], [4.094, 0.277, 22.68], [9.289, 2.026, 24.636], [2.678, 2.026, 23.165], [7.925, 5.524, 23.152], [9.288, 5.529, 24.632], [6.484, 9.02, 24.681], [2.835, 2.047, 21.012], [1.232, 2.025, 24.688], [5.339, 0.271, 24.265], [4.091, 3.774, 22.681], [0.579, 7.016, 19.41], [0.081, 9.286, 20.457], [6.81, 3.772, 22.874], [4.248, 7.457, 20.591], [5.338, 7.271, 24.259], [1.652, 6.622, 13.653], [5.339, 3.772, 24.266], [7.927, 2.023, 23.158], [0.796, 4.004, 19.62], [8.549, 5.531, 20.794], [1.561, 3.774, 22.875], [3.372, 5.507, 20.865], [5.373, 0.518, 18.846], [9.338, 7.273, 22.669], [6.811, 0.273, 22.871], [8.488, 3.652, 18.852], [6.612, 2.52, 17.322], [6.716, 2.002, 19.278], [0.086, 3.774, 24.264], [7.264, 5.528, 19.078], [2.675, 5.526, 23.159], [1.23, 5.527, 24.682], [9.342, 0.278, 22.674], [5.395, 1.932, 20.876], [4.089, 7.272, 22.675], [6.484, 2.021, 24.685], [4.138, 0.308, 20.486], [8.128, 2.067, 21.014], [0.027, 1.688, 20.143], [9.185, 0.244, 20.579], [3.368, 3.279, 18.76], [1.152, 6.173, 16.4], [2.829, 9.023, 21.041], [4.401, 6.14, 14.055], [0.086, 7.274, 24.256], [5.829, 6.832, 19.498], [1.558, 7.275, 22.864], [4.041, 9.022, 24.631], [7.925, 9.023, 23.151], [6.047, 5.944, 15.637], [9.001, 1.846, 13.519], [6.809, 7.274, 22.863], [1.233, 9.021, 24.681], [9.476, 7.487, 20.511], [9.29, 9.025, 24.626], [4.039, 5.527, 24.636], [1.006, 2.098, 17.146], [1.681, 3.49, 10.641], [9.63, 7.556, 16.521], [5.336, 9.155, 20.641], [8.379, 7.459, 18.807], [5.969, 4.076, 19.641], [6.786, 1.494, 14.623], [2.285, 5.487, 18.417], [2.601, 0.305, 10.959], [8.601, 3.023, 16.363], [1.354, 0.91, 13.18], [1.25, 0.176, 15.632], [3.197, 7.671, 18.875], [4.852, 2.542, 15.696], [0.291, 2.669, 12.003], [4.178, 5.571, 16.485], [0.635, 9.149, 17.457], [8.942, 2.264, 10.829], [6.564, 9.079, 18.842], [7.059, 2.987, 12.261], [7.894, 9.736, 13.711]]}, "structure_after_r2SCAN": {"cell_angstrom": [10.5, 10.5, 30.0], "elements": "O O Si O O O O Si Si O O Si O O O Si O O Si Si Si O O Si O O O Si O O Si Si O O O O O Si Si O O O Si Si O O Si O O Si O O O O O O O O O Si O Si Si O O O O Si Si O O Si Hf O O O Hf Hf O O O Hf O Hf O Hf Hf O O Hf Hf O O O O Hf O O O O Hf Hf O Hf Hf O O O O O O O O O Hf Hf Hf Hf O O O O O Hf O O Hf O O O O Hf O O O Hf Hf O O O Hf O O O O Ac O O O O Ac O Ac O Ac O Ac Gd O O O Gd Ac O", "tags": "10001011101011000110110111110011001110110101000100010101111001010000100011221212111121222222212221121212211211221112122212211111111212221122122111111111111111111111", "positions_angstrom": [[10.043, 4.661, 12.384], [0.514, 7.755, 8.11], [7.578, 5.099, 6.148], [5.448, 2.96, 7.503], [7.134, 5.689, 17.126], [6.96, 9.418, 5.931], [3.708, 0.304, 15.804], [9.566, 5.929, 11.538], [3.409, 0.099, 9.587], [1.35, 4.02, 5.564], [5.155, 9.135, 14.251], [0.034, 3.964, 6.548], [10.417, 0.24, 11.116], [6.438, 7.833, 12.292], [3.249, 5.728, 5.794], [6.077, 6.374, 8.402], [7.47, 6.648, 5.575], [10.005, 6.143, 9.991], [9.078, 0.748, 10.29], [3.808, 7.034, 6.558], [4.187, 5.044, 12.839], [5.994, 1.752, 10.603], [5.039, 7.69, 5.73], [8.037, 0.683, 14.374], [9.788, 7.322, 12.345], [7.726, 10.347, 10.519], [4.126, 3.566, 13.448], [6.53, 6.44, 11.492], [6.71, 7.757, 7.835], [0.316, 5.029, 7.74], [6.266, 0.359, 9.861], [1.333, 10.437, 11.912], [4.504, 6.445, 7.932], [2.979, 3.756, 7.635], [7.952, 5.699, 11.512], [1.414, 8.899, 12.345], [0.005, 8.599, 14.574], [4.164, 3.02, 8.46], [0.534, 7.858, 13.221], [8.853, 0.525, 15.779], [4.05, 3.232, 5.312], [2.041, 5.932, 9.398], [5.555, 2.891, 5.896], [4.355, 9.319, 15.686], [9.461, 0.794, 8.742], [3.743, 1.508, 8.868], [9.966, 0.881, 7.213], [4.877, 9.95, 9.957], [0.534, 10.145, 6.9], [2.902, 4.169, 6.044], [2.411, 9.718, 8.64], [6.057, 6.5, 9.984], [6.595, 4.036, 5.384], [5.688, 5.239, 12.198], [0.008, 2.388, 6.936], [7.056, 7.362, 14.814], [5.338, 8.732, 16.83], [3.14, 5.414, 11.691], [2.958, 8.425, 15.616], [0.559, 6.25, 8.751], [9.084, 4.483, 5.983], [6.583, 8.535, 13.758], [1.488, 8.949, 7.554], [4.148, 4.043, 9.744], [8.576, 0.774, 6.403], [6.12, 1.372, 5.721], [6.996, 5.216, 7.684], [7.029, 0.372, 6.657], [2.7, 4.701, 10.276], [2.605, 8.134, 6.668], [6.599, 0.377, 8.282], [6.583, 7.89, 6.211], [1.29, 2.164, 19.05], [2.17, 0.305, 19.076], [6.135, 5.571, 24.672], [1.216, 0.323, 22.866], [3.88, 3.635, 20.594], [2.327, 9.07, 23.148], [7.659, 0.447, 18.982], [8.993, 3.821, 22.668], [6.521, 4.277, 14.955], [2.547, 6.578, 15.228], [7.76, 9.045, 21.044], [9.228, 3.602, 20.518], [3.693, 2.073, 24.637], [1.278, 8.933, 19.191], [-0.26, 0.319, 24.254], [3.746, 0.323, 22.672], [8.941, 2.072, 24.628], [2.33, 2.072, 23.157], [7.577, 5.57, 23.144], [8.94, 5.575, 24.624], [6.136, 9.066, 24.673], [2.469, 2.094, 21.044], [0.884, 2.071, 24.68], [4.992, 0.317, 24.257], [3.743, 3.82, 22.673], [0.265, 7.066, 19.478], [-0.31, 9.357, 20.374], [6.462, 3.818, 22.866], [3.892, 7.492, 20.58], [4.99, 7.318, 24.251], [1.491, 6.622, 13.602], [4.991, 3.819, 24.258], [7.579, 2.07, 23.15], [0.418, 4.043, 19.644], [8.181, 5.578, 20.826], [1.213, 3.821, 22.867], [3.012, 5.549, 20.883], [5.0, 0.563, 18.858], [8.99, 7.319, 22.661], [6.463, 0.319, 22.863], [8.132, 3.705, 18.881], [6.29, 2.522, 17.341], [6.34, 2.045, 19.271], [-0.262, 3.82, 24.256], [6.924, 5.558, 19.095], [2.327, 5.572, 23.151], [0.883, 5.573, 24.674], [8.995, 0.324, 22.666], [5.013, 1.976, 20.876], [3.741, 7.318, 22.667], [6.136, 2.067, 24.677], [3.776, 0.354, 20.475], [7.752, 2.113, 21.035], [-0.341, 1.737, 20.206], [8.815, 0.297, 20.578], [2.979, 3.308, 18.808], [0.887, 6.173, 16.328], [2.454, 9.055, 21.057], [4.244, 6.177, 14.033], [-0.262, 7.32, 24.248], [5.5, 6.858, 19.566], [1.21, 7.321, 22.856], [3.693, 9.068, 24.623], [7.577, 9.069, 23.143], [5.81, 5.917, 15.62], [8.896, 1.793, 13.53], [6.461, 7.32, 22.855], [0.885, 9.067, 24.673], [9.131, 7.541, 20.5], [8.942, 9.071, 24.618], [3.691, 5.573, 24.628], [0.591, 2.17, 17.218], [1.65, 3.529, 10.56], [9.328, 7.59, 16.456], [4.95, 9.2, 20.644], [8.059, 7.479, 18.828], [5.606, 4.112, 19.639], [6.632, 1.512, 14.59], [1.923, 5.514, 18.402], [2.574, 0.321, 10.962], [8.352, 2.976, 16.403], [1.305, 0.945, 13.188], [1.017, 0.182, 15.628], [2.868, 7.714, 18.879], [4.642, 2.511, 15.599], [0.273, 2.705, 11.96], [3.923, 5.491, 16.427], [0.363, 9.148, 17.446], [8.903, 2.275, 10.814], [6.225, 9.109, 18.838], [6.992, 3.006, 12.258], [7.695, 9.721, 13.714]]}, "run_times": ["melt and quench of 2 cells with the learned potential PET-MAD, 64 runs (164 atoms): 2,941 to 5,178 s each on 4 vCPUs (AMD EPYC, Intel Xeon).", "r²SCAN relaxation in VASP, 128 runs (164 atoms): 1,108 to 4,688 s each on 16 vCPUs (AMD EPYC, Intel Xeon).", "HSE06 single point in VASP, 4 runs (164 atoms): 1,620 to 2,258 s each on 16 vCPUs (AMD EPYC, Intel Xeon)."]}